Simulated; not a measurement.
{"material": "amorphous SiO₂/largely crystalline HfO₂ with an oxide layer of 50% Sm and 50% Te", "family": "dipole layers between amorphous silica and largely crystalline hafnia", "design": {"dopant": "Sm", "codopant": "Te", "share": 50}, "added_cations_1e14_per_cm2": {"Sm": 3.63, "Te": 3.63}, "method": "Learned potentials made this structure. NEP89 quenched the two films, and PET-MAD relaxed them, and then, with every mass set to 25 u, melted the middle of the stack at 5000 K, held it at 3200 K for 4.5 ps, cooled it to 1400 K in 9 ps and then to 100 K, and relaxed it. r²SCAN in our DFT code at 500 eV (PAW, Γ point, dipole correction) then relaxed it for up to 12 steps, towards 0.12 eV/Å. Atoms tagged 0 stayed where the potentials put them, and those tagged 2 moved as one body. The undoped stacks' and crystalline oxides' values were calculated beforehand in our DFT code, with the same PAW files. A threshold shift is the vacuum step of a blank, which is the same stack with a layer of HfO₂, less this stack's. The learned potential is poor for open 4f shells, so it melted Y in place of Sm, and only the DFT relaxation tells the two apart. There Sm is trivalent, with its 4f electrons held in the core, so their levels are left out of the gap.", "check_against_measurements": "This method missed its check: for six elements, differences between mean shifts were 0.32 V off, where 0.25 was allowed and predicting no change gives 0.44. That supports a large change's direction, and not its size. The other quantities are unchecked. No measured shift was compared for Sm. No measured shift was compared for Te.", "limits": "There is no silicon channel, gate metal or fixed charge, and the layer was put at the interface by hand. The potentials have no explicit long-range electrostatics. PET-MAD's energies favour large dipoles more than r²SCAN's do, so it probably exaggerates differences between layers. The slab's free faces can set its gap. The melt's height is fixed by an assumed volume for each oxide, which the added thickness mostly repeats.", "note": "This is one small glass. Its step scatters from glass to glass by 0.6 to 1.2 V, depending on the layer, so only the mean of many is a prediction. A state's shares are as our DFT code divides it among the atoms, and another division would give other shares.", "caution": "Some of these results are doubtful; see the notes after them.", "zero_of_the_shifts": "The blank only adds HfO₂ to HfO₂, which should shift nothing, yet its vacuum step lies 0.26 ± 0.05 V from that of the stack with no layer, for an unknown cause. So the zero of these shifts is unsure by about that much, and those from the blank were mostly more negative than the measured ones.", "threshold_shift_of_all_cells_V": {"mean": -0.492, "standard_error": 0.078, "cells": 128, "mean_from_the_stack_with_no_layer": -0.228}, "r2SCAN": {"vacuum_step_hafnia_less_silica_eV": -0.908, "slab_gap_eV": 3.925, "highest_filled_state_shares": {"O": 0.83, "Si": 0.0, "Hf": 0.05, "Sm": 0.0, "Te": 0.12}, "lowest_empty_state_shares": {"O": 0.46, "Si": 0.0, "Hf": 0.11, "Sm": 0.0, "Te": 0.42}, "threshold_shift_V": -1.477, "largest_force_left_eV_per_angstrom": 0.483, "dopants": {"Sm": {"effective_coordination_number": 5.72, "oxygen_bond_angstrom": 2.365, "share_of_its_oxygens_on_Si": 0.55, "share_of_its_oxygens_on_Hf": 0.25}, "Te": {"effective_coordination_number": 3.45, "oxygen_bond_angstrom": 1.944, "share_of_its_oxygens_on_Si": 0.14, "share_of_its_oxygens_on_Hf": 0.43}}, "Si_O_Si_bridges": 40, "oxygens_on_one_Si": 16, "O_O_bonds": 0}, "structure_from_the_learned_potentials": {"cell_angstrom": [10.5, 10.5, 30.0], "elements": "O Si Si Si O O O Si O O O Si Si O Si O Si Si Si O Si O O Si O O O Si Si O O O O O Si O O Si O O Si O O O O Si O O Si O O O O Si O Si O O O Si Si O O Si O O O O O O O O Hf O O Hf O O O O Hf O O Hf Hf O Hf O O O Hf O Hf O O O O O Hf O Hf O O O Hf O O Hf O O Hf Hf O O Hf O O O O Hf Hf O O O O Hf O Hf O O Hf O O O Hf O O O Hf O Hf O O Hf O O Sm O Sm O O O O O O O Te O O O Sm Te Sm Te O Te", "tags": "1110001111100100011011100101100111000101100000110010101100000111001000012121221112122112221111122121211122121111212222112211112222121122222211211111111111111111111111", "positions_angstrom": [[6.722, 4.243, 11.927], [5.495, 4.982, 11.015], [6.345, 7.382, 9.28], [1.159, 3.825, 6.086], [6.919, 7.622, 6.102], [6.469, 1.469, 6.323], [10.376, 3.976, 9.931], [7.754, 2.973, 11.861], [2.41, 8.542, 13.124], [7.257, 10.455, 11.303], [3.932, 9.943, 11.455], [8.874, 3.632, 6.411], [10.361, 4.846, 8.587], [7.261, 2.008, 13.08], [3.841, 4.795, 5.89], [1.033, 4.197, 7.673], [7.846, 0.888, 7.001], [7.084, 0.889, 10.036], [4.666, 9.908, 9.98], [4.77, 3.497, 5.491], [8.347, 10.261, 17.588], [10.231, 1.18, 10.304], [1.583, 2.672, 11.459], [8.081, 8.376, 6.986], [1.217, 0.791, 8.323], [6.782, 6.151, 14.364], [1.856, 8.238, 7.504], [2.511, 2.184, 12.759], [0.564, 10.458, 9.573], [8.982, 2.022, 6.705], [10.392, 9.069, 8.955], [6.473, 6.174, 10.36], [5.474, 8.526, 9.999], [2.443, 8.486, 15.922], [2.26, 1.358, 7.22], [3.602, 4.779, 7.489], [3.718, 9.927, 8.713], [0.052, 2.691, 10.92], [2.317, 4.683, 5.298], [7.46, 2.43, 10.378], [4.617, 4.265, 17.015], [7.567, 8.204, 8.545], [1.594, 2.268, 6.071], [10.159, 4.002, 5.46], [4.715, 6.122, 5.568], [6.066, 3.047, 6.374], [4.563, 5.533, 12.188], [5.445, 0.808, 9.826], [0.318, 7.854, 7.979], [0.245, 6.421, 8.753], [2.034, 0.61, 12.96], [8.157, 9.908, 6.444], [7.23, 10.34, 18.841], [4.162, 3.597, 8.431], [9.382, 3.043, 12.029], [3.298, 8.475, 14.525], [7.372, 3.883, 5.85], [3.384, 2.216, 8.032], [7.768, 0.681, 8.586], [3.17, 9.232, 7.337], [5.41, 7.195, 6.578], [4.521, 4.153, 9.953], [0.736, 2.476, 16.693], [2.396, 9.812, 12.09], [5.585, 6.609, 8.093], [2.811, 0.039, 6.444], [3.347, 4.338, 15.985], [9.612, 7.793, 6.858], [8.996, 4.578, 7.734], [4.389, 8.449, 6.646], [5.712, 3.369, 7.946], [4.161, 7.089, 14.935], [4.224, 0.064, 24.274], [4.466, 9.592, 14.371], [5.696, 0.065, 22.889], [3.078, 0.214, 20.587], [2.931, 8.821, 24.646], [8.216, 7.063, 22.695], [9.51, 5.216, 20.619], [7.062, 8.838, 21.028], [3.254, 3.377, 20.502], [8.22, 3.564, 22.696], [2.128, 7.382, 18.75], [4.224, 3.564, 24.277], [6.808, 5.317, 23.18], [4.582, 7.05, 19.176], [1.39, 3.989, 15.613], [5.691, 7.065, 22.887], [0.125, 1.814, 24.697], [0.124, 8.815, 24.699], [0.5, 5.352, 19.193], [9.548, 1.767, 20.338], [8.327, 3.465, 20.523], [6.74, 0.359, 14.868], [4.365, 3.915, 18.574], [2.971, 0.065, 22.688], [5.372, 8.813, 24.702], [0.919, 5.412, 17.168], [9.476, 3.564, 24.277], [4.29, 5.189, 20.828], [1.558, 5.319, 23.175], [8.429, 1.204, 16.797], [7.087, 3.851, 18.974], [8.658, 3.041, 14.978], [1.561, 1.816, 23.173], [0.44, 7.067, 22.884], [7.1, 7.044, 19.143], [6.811, 1.814, 23.182], [4.348, 9.098, 20.477], [1.928, 10.384, 19.004], [5.902, 8.712, 19.286], [8.536, 7.077, 20.58], [5.696, 3.565, 22.89], [7.037, 5.328, 21.088], [1.56, 8.817, 23.172], [0.445, 0.066, 22.883], [0.122, 5.316, 24.699], [5.369, 5.316, 24.703], [9.096, 7.585, 14.395], [8.371, 0.152, 20.622], [9.474, 7.065, 24.276], [8.222, 0.058, 22.696], [7.16, 1.79, 21.103], [4.279, 1.737, 20.254], [9.602, 8.929, 20.764], [0.618, 8.864, 19.355], [2.969, 3.567, 22.692], [9.479, 0.062, 24.276], [8.182, 5.317, 24.65], [8.185, 1.817, 24.651], [3.15, 7.084, 20.605], [2.929, 5.32, 24.646], [5.052, 8.759, 17.335], [9.705, 3.621, 18.626], [6.809, 8.815, 23.18], [2.964, 7.074, 22.69], [0.443, 3.567, 22.884], [2.932, 1.817, 24.645], [4.221, 7.066, 24.275], [5.372, 1.814, 24.702], [5.787, 5.36, 19.469], [1.741, 5.552, 20.834], [8.182, 8.814, 24.653], [3.64, 7.398, 17.198], [1.95, 3.083, 13.974], [6.832, 8.543, 13.201], [4.933, 5.031, 14.193], [0.323, 5.442, 14.685], [6.308, 8.622, 15.392], [9.728, 10.136, 18.45], [1.867, 1.853, 21.108], [1.798, 8.707, 21.049], [8.673, 5.641, 16.563], [1.487, 9.775, 10.75], [5.064, 5.844, 17.119], [10.005, 7.122, 19.036], [10.101, 6.664, 15.962], [5.802, 3.588, 16.156], [1.734, 3.526, 19.09], [8.002, 9.019, 16.679], [7.94, 3.649, 16.917], [7.866, 7.0, 13.069], [5.622, 0.416, 12.881], [0.478, 2.092, 18.585], [4.122, 2.172, 12.711], [8.433, 1.228, 14.625]]}, "structure_after_r2SCAN": {"cell_angstrom": [10.5, 10.5, 30.0], "elements": "O Si Si Si O O O Si O O O Si Si O Si O Si Si Si O Si O O Si O O O Si Si O O O O O Si O O Si O O Si O O O O Si O O Si O O O O Si O Si O O O Si Si O O Si O O O O O O O O Hf O O Hf O O O O Hf O O Hf Hf O Hf O O O Hf O Hf O O O O O Hf O Hf O O O Hf O O Hf O O Hf Hf O O Hf O O O O Hf Hf O O O O Hf O Hf O O Hf O O O Hf O O O Hf O Hf O O Hf O O Sm O Sm O O O O O O O Te O O O Sm Te Sm Te O Te", "tags": "1110001111100100011011100101100111000101100000110010101100000111001000012121221112122112221111122121211122121111212222112211112222121122222211211111111111111111111111", "positions_angstrom": [[6.621, 4.205, 11.884], [5.484, 5.015, 10.95], [6.352, 7.375, 9.274], [1.159, 3.825, 6.086], [6.919, 7.622, 6.102], [6.469, 1.469, 6.323], [10.324, 4.029, 9.948], [7.667, 2.95, 11.869], [2.225, 8.787, 13.232], [7.548, 10.294, 11.257], [3.824, 9.942, 11.452], [8.874, 3.632, 6.411], [10.361, 4.846, 8.587], [7.201, 1.945, 13.045], [3.841, 4.795, 5.89], [1.033, 4.197, 7.673], [7.846, 0.888, 7.001], [7.188, 0.784, 10.078], [4.61, 9.84, 10.013], [4.77, 3.497, 5.491], [7.992, 10.562, 17.681], [10.178, 1.268, 10.256], [1.447, 2.814, 11.543], [8.081, 8.376, 6.986], [1.217, 0.791, 8.323], [6.433, 5.938, 14.383], [1.856, 8.238, 7.504], [2.4, 2.485, 12.847], [0.51, 10.504, 9.576], [8.982, 2.022, 6.705], [10.392, 9.069, 8.955], [6.552, 6.129, 10.293], [5.43, 8.463, 10.032], [2.216, 8.826, 15.998], [2.26, 1.358, 7.22], [3.602, 4.779, 7.489], [3.718, 9.927, 8.713], [-0.05, 2.753, 10.938], [2.317, 4.683, 5.298], [7.435, 2.355, 10.4], [4.217, 4.627, 17.077], [7.567, 8.204, 8.545], [1.594, 2.268, 6.071], [10.159, 4.002, 5.46], [4.715, 6.122, 5.568], [6.066, 3.047, 6.374], [4.578, 5.728, 12.041], [5.519, 0.668, 10.043], [0.318, 7.854, 7.979], [0.245, 6.421, 8.753], [2.151, 0.863, 13.004], [8.157, 9.908, 6.444], [6.808, 10.703, 18.845], [4.162, 3.597, 8.431], [9.289, 3.101, 12.047], [3.126, 8.728, 14.633], [7.372, 3.883, 5.85], [3.384, 2.216, 8.032], [7.768, 0.681, 8.586], [3.17, 9.232, 7.337], [5.41, 7.195, 6.578], [4.489, 4.149, 9.943], [0.289, 2.967, 16.617], [2.32, 10.002, 12.154], [5.585, 6.609, 8.093], [2.811, 0.039, 6.444], [2.894, 4.951, 16.17], [9.612, 7.793, 6.858], [8.996, 4.578, 7.734], [4.389, 8.449, 6.646], [5.712, 3.369, 7.946], [3.876, 7.309, 15.089], [3.886, 0.442, 24.294], [4.37, 9.739, 14.437], [5.358, 0.444, 22.909], [2.708, 0.603, 20.598], [2.594, 9.2, 24.666], [7.878, 7.442, 22.715], [9.168, 5.602, 20.609], [6.72, 9.234, 21.033], [2.839, 3.765, 20.52], [7.882, 3.943, 22.716], [1.694, 7.619, 18.814], [3.886, 3.943, 24.297], [6.47, 5.696, 23.201], [4.18, 7.389, 19.189], [1.013, 4.443, 15.607], [5.353, 7.444, 22.907], [-0.213, 2.192, 24.717], [-0.213, 9.194, 24.72], [0.147, 5.796, 19.208], [9.214, 2.192, 20.31], [7.946, 3.853, 20.521], [6.777, 0.279, 14.845], [3.89, 4.326, 18.63], [2.633, 0.444, 22.708], [5.034, 9.192, 24.722], [0.456, 5.838, 17.126], [9.138, 3.943, 24.297], [3.93, 5.561, 20.892], [1.22, 5.697, 23.195], [8.118, 1.471, 16.837], [6.669, 4.195, 18.997], [8.143, 3.257, 14.966], [1.223, 2.195, 23.194], [0.102, 7.446, 22.904], [6.702, 7.407, 19.204], [6.473, 2.193, 23.202], [3.972, 9.471, 20.478], [1.546, 10.718, 19.038], [5.519, 9.073, 19.302], [8.169, 7.462, 20.607], [5.358, 3.944, 22.91], [6.701, 5.689, 21.11], [1.222, 9.196, 23.192], [0.107, 0.445, 22.903], [-0.215, 5.694, 24.72], [5.032, 5.694, 24.723], [8.453, 7.808, 14.467], [8.03, 0.516, 20.628], [9.136, 7.444, 24.297], [7.884, 0.437, 22.716], [6.84, 2.156, 21.108], [3.887, 2.139, 20.254], [9.271, 9.278, 20.878], [0.253, 9.229, 19.436], [2.631, 3.946, 22.713], [9.141, 0.441, 24.296], [7.844, 5.696, 24.67], [7.847, 2.196, 24.672], [2.78, 7.426, 20.632], [2.591, 5.699, 24.666], [4.772, 8.973, 17.341], [9.264, 4.03, 18.57], [6.472, 9.194, 23.2], [2.626, 7.453, 22.711], [0.106, 3.946, 22.904], [2.594, 2.196, 24.665], [3.883, 7.445, 24.295], [5.035, 2.193, 24.723], [5.41, 5.718, 19.51], [1.381, 5.885, 20.877], [7.844, 9.193, 24.673], [3.334, 7.618, 17.205], [1.858, 3.472, 14.041], [6.314, 8.33, 13.094], [4.437, 4.679, 13.983], [-0.178, 5.797, 14.676], [6.171, 8.496, 15.519], [9.29, 10.531, 18.669], [1.498, 2.23, 21.125], [1.449, 9.069, 21.084], [8.252, 6.236, 16.647], [1.375, 9.931, 10.844], [4.96, 6.091, 17.242], [9.592, 7.535, 19.045], [9.726, 7.099, 15.959], [5.206, 3.756, 16.159], [1.263, 3.906, 19.108], [7.834, 9.232, 16.854], [7.423, 4.198, 16.817], [7.465, 6.857, 13.119], [5.778, 0.132, 12.806], [0.01, 2.532, 18.545], [3.988, 2.757, 12.832], [8.311, 1.416, 14.77]]}, "notes_on_the_results": {"known_limit": "Where our DFT code holds a lanthanide's 4f shell in the core, it uses pslibrary's PAW files with an added f projector. That projector was set by agreement with VASP, so a repeat in VASP isn't wholly independent. "}, "run_times": ["melt and quench of 2 cells with the learned potential PET-MAD, 64 runs (166 atoms): 2,149 to 7,914 s each on 4 vCPUs (AMD EPYC, Intel Xeon).", "r²SCAN relaxation in our DFT code, 128 runs (166 atoms): 129 to 959 s each on 16 vCPUs (AMD EPYC, Intel Xeon).", "HSE06 single point in our DFT code, 4 runs (166 atoms): 522 to 1,186 s each on 16 vCPUs (AMD EPYC, Intel Xeon)."]}